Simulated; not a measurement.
{"formula": "Ba11Ta6S26", "space_group": "P1", "property": "orbital make-up of the electronic states", "method": {"name": "r²SCAN+rVV10, with Löwdin's projections of the states", "program": "our DFT code", "known_error": "In our tests on 61 crystals, our DFT code and VASP agreed within 0.05 eV on a centre and 1 point on a share nine times in ten, but another choice of orbitals often changes a share by 10 to 60% of itself, and typically moves a centre by 0.1 eV, or by 0.3 for an early metal's d and 0.7 for a metal's p."}, "notes": ["Our DFT code projects the states on free atoms' orbitals, made orthogonal by Löwdin's method, and our own script averages over energy, so counts and shares are approximate.", "A shell's centre is the mean energy of the middle 80% of its filled states, over all its element's atoms, and its marks are the means around their 10% and 90% points. Its count includes its share of the bonds, so a formally empty shell has one too.", "Energies are from the valence-band top, and states are counted down to −17 eV. A shell may have gaps between its marks, so its centre is a mean and needn't be a level. Weight in a distant band can pull a mark far out, and the centre too.", "The shares of the highest filled and the lowest empty state are means over any states that are degenerate with them. Those within 0.3 eV can differ, since a flatter band nearby can outweigh that state.", "The rest of the states lies in shells that aren't named, such as most elements' outer s, or in no orbital, as between the atoms. Most metals' empty p shells aren't projected on, so their neighbours' counts and shares take in part of that weight.", "The empty d shell of Ba is projected on for the shares, and not for the counts.", "The d shell of Ba is wide enough to take in part of the neighbours' states, so its weight in the filled states can be too high.", "These states are calculated without spin–orbit coupling, which would split Ba 5p and Ta 5d."], "caution": "The crystal's structure or ground state is in some doubt; see the notes after the results.", "values": {"filled_shells": {"Ba 5p": {"electrons_per_atom": 6.0, "centre_eV": -12.41, "lower_mark_eV": -13.1, "upper_mark_eV": -11.4}, "Ta 5d": {"electrons_per_atom": 3.6, "centre_eV": null, "lower_mark_eV": null, "upper_mark_eV": -1.8}, "S 3p": {"electrons_per_atom": 4.9, "centre_eV": -2.19, "lower_mark_eV": -4.1, "upper_mark_eV": -0.5}}, "shares_within_0.3_eV_of_the_valence_band_top_percent": {"S 3p": 92, "Ba 5d": 4, "Ta 5d": 2, "the rest": 2}, "shares_within_0.3_eV_of_the_conduction_band_bottom_percent": {"Ta 5d": 49, "S 3p": 35, "Ba 5d": 7, "the rest": 8}, "shares_of_the_highest_filled_state_percent": {"S 3p": 97, "Ba 5d": 1, "Ta 5d": 1, "the rest": 1}, "shares_of_the_lowest_empty_state_percent": {"Ta 5d": 51, "S 3p": 30, "Ba 5d": 7, "the rest": 11}}, "structure": {"cell": {"a": 6.818, "b": 11.958, "c": 14.323, "alpha": 97.41, "beta": 102.66, "gamma": 90.5}, "sites": [["Ba", "1a", 0, 0, 0], ["Ba", "1a", 0.019, 0.7003, 0.2077], ["Ba", "1a", 0.1018, 0.3572, 0.2148], ["Ba", "1a", 0.2034, 0.0632, 0.418], ["Ba", "1a", 0.2986, 0.4274, 0.5978], ["Ba", "1a", 0.4172, 0.1315, 0.8153], ["Ba", "1a", 0.5058, 0.4904, 0.003], ["Ba", "1a", 0.6066, 0.1599, 0.2045], ["Ba", "1a", 0.7152, 0.5562, 0.4205], ["Ba", "1a", 0.7844, 0.921, 0.5958], ["Ba", "1a", 0.9052, 0.628, 0.8088], ["Ta", "1a", 0.233, 0.7346, 0.4769], ["Ta", "1a", 0.3605, 0.7881, 0.714], ["Ta", "1a", 0.4774, 0.8101, 0.954], ["Ta", "1a", 0.7288, 0.2317, 0.4788], ["Ta", "1a", 0.8777, 0.2835, 0.7114], ["Ta", "1a", 0.9726, 0.3194, 0.9443], ["S", "1a", 0.0276, 0.5038, 0.0224], ["S", "1a", 0.0645, 0.6708, 0.612], ["S", "1a", 0.0563, 0.1808, 0.6057], ["S", "1a", 0.0862, 0.0938, 0.2097], ["S", "1a", 0.1652, 0.384, 0.8099], ["S", "1a", 0.1712, 0.8688, 0.8272], ["S", "1a", 0.2093, 0.5561, 0.3907], ["S", "1a", 0.2762, 0.9247, 0.6057], ["S", "1a", 0.2744, 0.2515, 0.0225], ["S", "1a", 0.3251, 0.7509, 0.0628], ["S", "1a", 0.417, 0.8192, 0.3888], ["S", "1a", 0.4181, 0.6396, 0.8247], ["S", "1a", 0.4479, 0.3046, 0.3916], ["S", "1a", 0.5146, 1.0032, 0.0064], ["S", "1a", 0.5404, 0.6806, 0.6015], ["S", "1a", 0.5647, 0.1758, 0.6094], ["S", "1a", 0.6611, 0.8828, 0.8004], ["S", "1a", 0.6715, 0.3764, 0.8186], ["S", "1a", 0.7082, 0.4952, 0.211], ["S", "1a", 0.7034, 0.0514, 0.3988], ["S", "1a", 0.7657, 0.2515, 0.0296], ["S", "1a", 0.791, 0.4235, 0.6054], ["S", "1a", 0.8048, 0.7564, 0.0062], ["S", "1a", 0.9187, 0.7969, 0.406], ["S", "1a", 0.9205, 0.1378, 0.8187], ["S", "1a", 0.9579, 0.3097, 0.4053]], "relaxed_in": "r²SCAN+rVV10", "starting_structure": "a calculated one from the Alexandria database"}, "ground_state": {"method": "r²SCAN+rVV10", "program": "our DFT code", "energy_above_hull_meV_per_atom": 22, "magnetic_order": "none"}, "notes_on_the_results": {"notes": ["Part of Ta 5d lies far down, among the s bands, which pull its lower mark down to −10.5 eV, and can pull its centre too, which comes out at −3.88 eV, so neither is given as a value.", "The highest energy at which Ba 5p holds most of the states is −12.11 eV, with no empty range between that and the next filled states.", "The remaining notes are on the crystal's structure and ground state.", "At its size, the gap in r²SCAN+rVV10 is typically 20 to 40% too narrow, by our tests, and can be under half the real one."]}, "run_times": {"this_property": ["Our DFT code, r²SCAN+rVV10 single point with density of states, 2 runs (43 atoms, 45 k-points, 180-point k-mesh for the density of states): 12 to 14 min each on 16 vCPUs (AMD EPYC).", "Of these, the runs added for the analysis of the shells (methods run: r²SCAN+rVV10) used 3.3 vCPU-hours.", "Of these, the runs added for the analysis of the band edges (methods run: r²SCAN+rVV10) used 3.7 vCPU-hours.", "A calculation may also rest on runs that weren't added for it."]}}